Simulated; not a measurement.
{"material": "amorphous Ga₀.₉Y₀.₁O₁.₅ on monolayer WSe₂", "family": "amorphous insulators on monolayer channels", "design": {"channel": "WSe2", "host": "Ga", "guest": "Y", "share": 0.1, "nitrogen": 0}, "what": "one periodic stack of amorphous Ga₀.₉Y₀.₁O₁.₅ and monolayer WSe₂, with two interfaces", "formula": "Ga52W12Y6H8O91Se24", "method": "A stack is periodic, with one perfect trigonal prismatic sheet of 12 formula units between the two faces of a film of the insulator. The film was melted and quenched alone by the learned potential PET-MAD, with every mass set to 25 u, and four hydrogens on each face, which extra anions balance (two H₂O in an oxide). Restraints kept it within 21 Å, the anions apart, and each hydrogen on an anion near its face. That potential, with D3's dispersion, laid the sheet on the film and set the stack's height. Then r²SCAN+rVV10 relaxed its atoms for up to about eight steps at Γ, and r²SCAN at one other k-point lined up the sheet and the film's middle by the potentials at their atoms. The insulator's edges are medians over 6 cells of the glass alone, which PET-MAD quenched and r²SCAN relaxed. They are from PBE0 with 1/ε∞ of exact exchange, in one snapshot of PET-MAD's zero-point and 300 K vibrations. The sheet is cut from the 2H crystal, as r²SCAN+rVV10 relaxes that. Its edges are the free sheet's in HSE06, each moved as spin–orbit coupling moves r²SCAN's. The code is our DFT code, but for the crystal, the spin–orbit shifts and the glass's ε∞, which are VASP's.", "check_against_measurements": {"summary": "This method failed its check, against 20 barriers for holes by photoemission on MoS₂ and WS₂ of one or more layers. A change of insulator was 1.31 eV off (root mean square), where 0.5 was allowed and predicting no change gives 1.28. The values were 1.0 eV off, and the worst, one each of TiO₂ and ZnO, 2.5 eV. Three changes of channel on silica were 0.95 eV off, against 0.57. Six conduction edges by internal photoemission were from 0.4 eV too low to 1.4 eV too high. These figures are from before hydrogen was tethered to the anions in the melt. The channel's gap, which the barrier for electrons subtracts, is unchecked, as are the density, the permittivity and the bonds.", "properties": {}}, "caveats": ["The barriers rest on the dipoles of the film's faces, which the potential and the assumed amount of hydrogen set, and the standard errors leave that out. The potential feels no long-range field, and nothing keeps a film unpolarised. So a stack's barriers are for the film's middle, between faces whose own can differ by 2 eV. An insulator that is grown on a sheet may meet it quite differently, and its screening of the sheet's gap isn't included.", "A stack has a gap if r²SCAN gives it over 0.3 eV at its one k-point. The others are averaged in, and the mean is unsound if they are the majority.", "By our own rule, a cell is partly crystallised if its cations' strongest Bragg peak is over half a perfect crystal's. Glassy ones have 0.15 to 0.4 of it, and some lie between.", "The hybrid's gaps of these glasses can miss those of real films by about 2 eV either way. Silica's is 9.9 eV against a measured 8.9 (Afanas'ev and Stesmans, 2000).", "The quick quench leaves defects in some films, such as molecules of water, or silicon with under four anions."], "this_stack": {"electron_barrier_ev": -0.368, "hole_barrier_ev": 3.49, "r2scan_gap_at_one_k_point_ev": 1.581}, "mean_of_all_stacks": {"electron_barrier_ev": -0.143, "hole_barrier_ev": 3.255, "percent_with_a_gap": 100.0}, "partly_crystallised": false, "strongest_bragg_peak_of_the_cations": 0.336, "closest_pair_across_without_hydrogen": {"atoms": "Se–O", "angstrom": 2.97}, "hydrogens_on_no_anion": 0, "quench_ps": 15.3, "structure_from_learned_potential": {"lattice_angstrom": [[11.424, 0.0, 0.0], [-5.712, 9.894, 0.0], [0.0, 0.0, 25.536]], "sites_fractional": [["W", 0.1636, 0.6865, 0.0576], ["Se", 0.8312, 0.3537, 0.9928], ["Se", 0.829, 0.3516, 0.1227], ["W", 0.3289, 0.0187, 0.0568], ["Se", 0.9966, 0.686, 0.9926], ["Se", 0.9969, 0.6862, 0.123], ["W", 0.163, 0.186, 0.0575], ["Se", 0.8299, 0.8528, 0.9925], ["Se", 0.8303, 0.8537, 0.1231], ["W", 0.331, 0.5213, 0.0572], ["Se", 0.9974, 0.1861, 0.9932], ["Se", 0.9962, 0.1866, 0.1223], ["W", 0.497, 0.8529, 0.0574], ["Se", 0.1631, 0.5197, 0.9924], ["Se", 0.1641, 0.52, 0.1227], ["W", 0.4967, 0.354, 0.0565], ["Se", 0.162, 0.0189, 0.992], ["Se", 0.1631, 0.0194, 0.1223], ["W", 0.6642, 0.6866, 0.0581], ["Se", 0.3292, 0.3534, 0.9918], ["Se", 0.3299, 0.3542, 0.1213], ["W", 0.8295, 0.0194, 0.0577], ["Se", 0.4995, 0.6876, 0.993], ["Se", 0.4968, 0.6868, 0.123], ["W", 0.6628, 0.1858, 0.057], ["Se", 0.3302, 0.8518, 0.9919], ["Se", 0.3305, 0.8538, 0.1226], ["W", 0.8301, 0.52, 0.0579], ["Se", 0.496, 0.1859, 0.9918], ["Se", 0.4952, 0.1869, 0.1206], ["W", 0.996, 0.8524, 0.0576], ["Se", 0.6649, 0.5208, 0.9921], ["Se", 0.6621, 0.5183, 0.123], ["W", 0.9972, 0.3533, 0.0577], ["Se", 0.6637, 0.0194, 0.992], ["Se", 0.6623, 0.02, 0.1224], ["O", 0.432, 0.4933, 0.2442], ["O", 0.3392, 0.7098, 0.5811], ["Ga", 0.6746, 0.9856, 0.6744], ["O", 0.6668, 0.7577, 0.4183], ["O", 0.6056, 0.6558, 0.328], ["Ga", 0.6115, 0.3213, 0.3575], ["O", 0.9823, 0.3367, 0.6822], ["Y", 0.9083, 0.9047, 0.5146], ["O", 0.9669, 0.4935, 0.7469], ["Ga", 0.2669, 0.5586, 0.5397], ["O", 0.5912, 0.7329, 0.6216], ["Ga", 0.2774, 0.7509, 0.7584], ["Ga", 0.4724, 0.0654, 0.7252], ["O", 0.2112, 0.387, 0.5691], ["Ga", 0.9583, 0.802, 0.2981], ["O", 0.3724, 0.5967, 0.8869], ["O", 0.1537, 0.9602, 0.4008], ["Ga", 0.0544, 0.2491, 0.5379], ["Ga", 0.3111, 0.5152, 0.8014], ["O", 0.6324, 0.5345, 0.4582], ["O", 0.9604, 0.0826, 0.5677], ["O", 0.3877, 0.154, 0.3286], ["O", 0.661, 0.2017, 0.3298], ["O", 0.8595, 0.6746, 0.7742], ["Ga", 0.0404, 0.5859, 0.8083], ["O", 0.8129, 0.2385, 0.427], ["Ga", 0.5088, 0.9316, 0.468], ["O", 0.131, 0.7672, 0.7838], ["Ga", 0.3421, 0.2774, 0.3601], ["Ga", 0.8633, 0.3871, 0.5674], ["O", 0.3065, 0.2336, 0.4288], ["O", 0.5625, 0.9916, 0.4029], ["O", 0.6002, 0.0998, 0.5079], ["Y", 0.0238, 0.3754, 0.436], ["O", 0.2411, 0.6641, 0.6925], ["O", 0.4077, 0.7385, 0.4354], ["Ga", 0.6195, 0.1316, 0.8243], ["Ga", 0.3894, 0.4113, 0.5622], ["Ga", 0.012, 0.7757, 0.7371], ["Ga", 0.8647, 0.3269, 0.8646], ["O", 0.142, 0.9608, 0.2874], ["Ga", 0.133, 0.1, 0.4453], ["O", 0.3261, 0.8884, 0.486], ["Ga", 0.1651, 0.6605, 0.3383], ["O", 0.5022, 0.165, 0.7889], ["O", 0.2261, 0.2875, 0.3158], ["O", 0.4416, 0.9044, 0.7641], ["O", 0.131, 0.8053, 0.5731], ["Ga", 0.2302, 0.0885, 0.7044], ["O", 0.9146, 0.2022, 0.3339], ["O", 0.0236, 0.1332, 0.2395], ["Ga", 0.2771, 0.4658, 0.2843], ["O", 0.6723, 0.247, 0.8841], ["O", 0.1388, 0.019, 0.5089], ["O", 0.4718, 0.6632, 0.7814], ["O", 0.5717, 0.261, 0.4287], ["O", 0.4261, 0.5612, 0.5172], ["Y", 0.5018, 0.7945, 0.354], ["O", 0.7639, 0.4941, 0.3615], ["O", 0.3771, 0.0302, 0.5846], ["Ga", 0.7729, 0.5805, 0.507], ["O", 0.0188, 0.0606, 0.854], ["Ga", 0.8231, 0.3089, 0.7278], ["O", 0.9019, 0.9264, 0.3077], ["O", 0.7272, 0.9626, 0.3463], ["Ga", 0.6104, 0.555, 0.2747], ["O", 0.8565, 0.3846, 0.2641], ["O", 0.7861, 0.928, 0.7919], ["O", 0.2741, 0.4341, 0.7296], ["Ga", 0.8488, 0.5266, 0.296], ["Ga", 0.6764, 0.6007, 0.3849], ["Ga", 0.018, 0.7827, 0.4189], ["O", 0.7548, 0.0806, 0.2414], ["O", 0.6576, 0.1224, 0.7068], ["O", 0.6932, 0.2715, 0.5992], ["O", 0.9411, 0.9864, 0.4345], ["Ga", 0.2449, 0.7194, 0.4539], ["O", 0.5926, 0.383, 0.2811], ["O", 0.6306, 0.9811, 0.8403], ["Ga", 0.4584, 0.2146, 0.2561], ["O", 0.7883, 0.5742, 0.5844], ["Y", 0.2742, 0.8278, 0.6332], ["O", 0.8924, 0.1942, 0.8877], ["O", 0.689, 0.6035, 0.6755], ["O", 0.9549, 0.5051, 0.8676], ["Ga", 0.9142, 0.9967, 0.7415], ["O", 0.914, 0.8415, 0.6088], ["Ga", 0.053, 0.536, 0.6812], ["Ga", 0.2606, 0.9696, 0.3428], ["O", 0.933, 0.732, 0.4831], ["O", 0.5922, 0.856, 0.511], ["Ga", 0.1145, 0.296, 0.7044], ["O", 0.0402, 0.7124, 0.6738], ["O", 0.2916, 0.9626, 0.6994], ["O", 0.8789, 0.7522, 0.3725], ["O", 0.1092, 0.6897, 0.4088], ["O", 0.1566, 0.5557, 0.4887], ["O", 0.5672, 0.9651, 0.6153], ["O", 0.5452, 0.1395, 0.2264], ["O", 0.3089, 0.6143, 0.321], ["O", 0.5998, 0.8322, 0.7118], ["Ga", 0.6988, 0.2581, 0.4707], ["O", 0.438, 0.2144, 0.6939], ["Ga", 0.5258, 0.8064, 0.577], ["Ga", 0.5609, 0.1043, 0.5764], ["O", 0.8016, 0.6447, 0.2618], ["O", 0.5486, 0.4673, 0.7612], ["Ga", 0.4513, 0.2878, 0.7621], ["Ga", 0.1514, 0.2041, 0.8134], ["Ga", 0.5768, 0.8505, 0.7829], ["Ga", 0.8643, 0.0577, 0.2865], ["Ga", 0.7283, 0.1172, 0.373], ["Ga", 0.4852, 0.3476, 0.4573], ["O", 0.7238, 0.3918, 0.7078], ["O", 0.0255, 0.6762, 0.3014], ["Ga", 0.8309, 0.0552, 0.8434], ["Ga", 0.7279, 0.5419, 0.7385], ["O", 0.4613, 0.3223, 0.529], ["O", 0.142, 0.163, 0.6631], ["O", 0.793, 0.425, 0.5053], ["O", 0.9384, 0.3117, 0.527], ["Ga", 0.2471, 0.9556, 0.5314], ["Ga", 0.9919, 0.3638, 0.2988], ["O", 0.2517, 0.3651, 0.8424], ["Ga", 0.9821, 0.0234, 0.6313], ["O", 0.0238, 0.1784, 0.7619], ["Ga", 0.1707, 0.1305, 0.2667], ["O", 0.7162, 0.7142, 0.532], ["O", 0.9897, 0.5254, 0.6097], ["O", 0.2163, 0.6084, 0.8067], ["Ga", 0.7273, 0.6981, 0.6095], ["O", 0.3192, 0.2186, 0.2252], ["O", 0.5235, 0.868, 0.2654], ["Ga", 0.5795, 0.6928, 0.4819], ["O", 0.5078, 0.4144, 0.3775], ["Y", 0.488, 0.6007, 0.6966], ["Ga", 0.8275, 0.8923, 0.3786], ["Ga", 0.9708, 0.6893, 0.6059], ["O", 0.038, 0.9453, 0.7216], ["O", 0.0552, 0.4741, 0.3563], ["O", 0.4526, 0.4467, 0.6282], ["Ga", 0.7059, 0.2043, 0.2589], ["O", 0.797, 0.2427, 0.7968], ["Y", 0.599, 0.3791, 0.6394], ["O", 0.2671, 0.1724, 0.7716], ["O", 0.309, 0.8419, 0.3367], ["O", 0.1183, 0.3952, 0.2487], ["O", 0.0966, 0.2434, 0.4681], ["O", 0.854, 0.0228, 0.6765], ["H", 0.3982, 0.4013, 0.2294], ["H", 0.0566, 0.2325, 0.2349], ["H", 0.6103, 0.9469, 0.2523], ["H", 0.4543, 0.8894, 0.2567], ["H", 0.3156, 0.5016, 0.8957], ["H", 0.0403, 0.0762, 0.8909], ["H", 0.3155, 0.6361, 0.8911], ["H", 0.6392, 0.3098, 0.8836]]}, "structure_after_r2scan": {"lattice_angstrom": [[11.424, 0.0, 0.0], [-5.712, 9.894, 0.0], [0.0, 0.0, 25.536]], "sites_fractional": [["W", 0.1519, 0.7442, 0.0609], ["Se", 0.8196, 0.4111, 0.9954], ["Se", 0.8173, 0.4097, 0.1263], ["W", 0.3181, 0.0771, 0.0602], ["Se", 0.9849, 0.7428, 0.9952], ["Se", 0.9847, 0.7439, 0.1263], ["W", 0.1504, 0.2429, 0.061], ["Se", 0.8178, 0.9106, 0.9948], ["Se", 0.8187, 0.911, 0.1262], ["W", 0.3182, 0.5777, 0.0611], ["Se", 0.9858, 0.2455, 0.996], ["Se", 0.984, 0.2437, 0.1264], ["W", 0.4853, 0.9111, 0.0611], ["Se", 0.152, 0.5777, 0.9955], ["Se", 0.152, 0.578, 0.1268], ["W", 0.4851, 0.4111, 0.0602], ["Se", 0.1506, 0.0769, 0.9949], ["Se", 0.1507, 0.0751, 0.1254], ["W", 0.6519, 0.7441, 0.0609], ["Se", 0.3169, 0.4099, 0.9958], ["Se", 0.3173, 0.4096, 0.1257], ["W", 0.8186, 0.0773, 0.0605], ["Se", 0.4853, 0.7449, 0.996], ["Se", 0.4853, 0.7441, 0.1266], ["W", 0.6521, 0.2433, 0.06], ["Se", 0.3187, 0.9101, 0.9953], ["Se", 0.3186, 0.9118, 0.1264], ["W", 0.8182, 0.5771, 0.0608], ["Se", 0.4854, 0.2443, 0.9947], ["Se", 0.4859, 0.2446, 0.1246], ["W", 0.984, 0.9094, 0.0602], ["Se", 0.6522, 0.578, 0.9951], ["Se", 0.651, 0.5768, 0.1263], ["W", 0.9857, 0.4114, 0.0613], ["Se", 0.6517, 0.0758, 0.995], ["Se", 0.6529, 0.078, 0.1256], ["O", 0.4332, 0.4851, 0.2447], ["O", 0.341, 0.6964, 0.5799], ["Ga", 0.6786, 0.9722, 0.6735], ["O", 0.6691, 0.7448, 0.4182], ["O", 0.6073, 0.6445, 0.328], ["Ga", 0.6091, 0.3066, 0.3561], ["O", 0.9874, 0.3229, 0.6816], ["Y", 0.91, 0.8929, 0.5138], ["O", 0.9721, 0.4805, 0.7459], ["Ga", 0.2695, 0.5453, 0.5383], ["O", 0.5912, 0.7155, 0.6205], ["Ga", 0.2828, 0.7351, 0.7571], ["Ga", 0.4771, 0.0513, 0.7248], ["O", 0.2135, 0.3735, 0.5677], ["Ga", 0.96, 0.7906, 0.2965], ["O", 0.3845, 0.5851, 0.8839], ["O", 0.1556, 0.9486, 0.3999], ["Ga", 0.0561, 0.2361, 0.5367], ["Ga", 0.3204, 0.5032, 0.8045], ["O", 0.636, 0.5222, 0.4582], ["O", 0.9645, 0.07, 0.5671], ["O", 0.3909, 0.1459, 0.3283], ["O", 0.6604, 0.1884, 0.3288], ["O", 0.8628, 0.6634, 0.7722], ["Ga", 0.0476, 0.5709, 0.8078], ["O", 0.8148, 0.2261, 0.426], ["Ga", 0.5109, 0.9172, 0.467], ["O", 0.1359, 0.7512, 0.7822], ["Ga", 0.342, 0.2672, 0.3594], ["Ga", 0.8647, 0.3734, 0.5667], ["O", 0.3074, 0.2209, 0.4281], ["O", 0.5662, 0.9793, 0.4022], ["O", 0.6025, 0.0858, 0.5069], ["Y", 0.0249, 0.3636, 0.4349], ["O", 0.2457, 0.65, 0.6908], ["O", 0.4083, 0.7262, 0.4344], ["Ga", 0.6245, 0.1188, 0.8247], ["Ga", 0.3916, 0.3973, 0.5616], ["Ga", 0.0174, 0.7621, 0.7364], ["Ga", 0.871, 0.3118, 0.8638], ["O", 0.1442, 0.9512, 0.2867], ["Ga", 0.1347, 0.0869, 0.4443], ["O", 0.328, 0.8755, 0.4855], ["Ga", 0.1651, 0.6483, 0.3376], ["O", 0.5071, 0.1505, 0.7885], ["O", 0.2236, 0.2761, 0.3162], ["O", 0.4463, 0.8895, 0.7624], ["O", 0.1341, 0.793, 0.5725], ["Ga", 0.2351, 0.0745, 0.7035], ["O", 0.9129, 0.1886, 0.332], ["O", 0.0213, 0.1213, 0.2376], ["Ga", 0.2765, 0.4547, 0.2836], ["O", 0.6805, 0.2312, 0.8847], ["O", 0.1408, 0.0062, 0.5082], ["O", 0.4777, 0.65, 0.7807], ["O", 0.5731, 0.2487, 0.4278], ["O", 0.4291, 0.5478, 0.5166], ["Y", 0.5027, 0.7809, 0.3534], ["O", 0.7625, 0.4801, 0.3605], ["O", 0.3802, 0.0173, 0.5839], ["Ga", 0.7778, 0.5683, 0.5061], ["O", 0.0234, 0.0414, 0.8515], ["Ga", 0.828, 0.2966, 0.7272], ["O", 0.9061, 0.9167, 0.3068], ["O", 0.7276, 0.9482, 0.3451], ["Ga", 0.6117, 0.5463, 0.2736], ["O", 0.8549, 0.3716, 0.2633], ["O", 0.7908, 0.9126, 0.7904], ["O", 0.2792, 0.4208, 0.7293], ["Ga", 0.8481, 0.5141, 0.2949], ["Ga", 0.6786, 0.5879, 0.3842], ["Ga", 0.0198, 0.7713, 0.4177], ["O", 0.7493, 0.065, 0.2408], ["O", 0.6622, 0.109, 0.7059], ["O", 0.6944, 0.2578, 0.5982], ["O", 0.9424, 0.9725, 0.4337], ["Ga", 0.2456, 0.7071, 0.453], ["O", 0.5919, 0.3735, 0.2806], ["O", 0.6365, 0.9677, 0.8387], ["Ga", 0.4572, 0.2075, 0.254], ["O", 0.7928, 0.5619, 0.5834], ["Y", 0.2773, 0.8141, 0.6323], ["O", 0.9019, 0.1796, 0.8848], ["O", 0.6914, 0.5886, 0.674], ["O", 0.9605, 0.4898, 0.8665], ["Ga", 0.9194, 0.9831, 0.7404], ["O", 0.9173, 0.8291, 0.6083], ["Ga", 0.0575, 0.5219, 0.6801], ["Ga", 0.2637, 0.9605, 0.3416], ["O", 0.9362, 0.7206, 0.4823], ["O", 0.5939, 0.8415, 0.5105], ["Ga", 0.1203, 0.2835, 0.7043], ["O", 0.0448, 0.6995, 0.6727], ["O", 0.2962, 0.9483, 0.6985], ["O", 0.8805, 0.74, 0.3716], ["O", 0.1086, 0.6758, 0.4085], ["O", 0.1592, 0.5423, 0.4874], ["O", 0.5711, 0.9513, 0.6143], ["O", 0.5433, 0.132, 0.2245], ["O", 0.3085, 0.6026, 0.3211], ["O", 0.6039, 0.818, 0.7104], ["Ga", 0.6996, 0.2441, 0.4695], ["O", 0.4427, 0.2, 0.6936], ["Ga", 0.5275, 0.7916, 0.5765], ["Ga", 0.5638, 0.09, 0.5755], ["O", 0.8025, 0.6343, 0.2616], ["O", 0.5523, 0.4521, 0.7589], ["Ga", 0.4549, 0.2728, 0.7621], ["Ga", 0.1558, 0.1882, 0.8129], ["Ga", 0.5829, 0.8371, 0.7816], ["Ga", 0.8619, 0.0431, 0.2846], ["Ga", 0.7307, 0.1052, 0.3713], ["Ga", 0.4865, 0.3351, 0.4562], ["O", 0.7293, 0.3791, 0.7065], ["O", 0.0254, 0.6634, 0.3009], ["Ga", 0.8353, 0.0371, 0.8428], ["Ga", 0.7322, 0.5289, 0.7371], ["O", 0.4625, 0.3083, 0.5278], ["O", 0.1463, 0.149, 0.6625], ["O", 0.7949, 0.4111, 0.5045], ["O", 0.939, 0.2972, 0.5266], ["Ga", 0.2496, 0.9433, 0.5307], ["Ga", 0.9907, 0.3514, 0.2976], ["O", 0.2628, 0.3482, 0.8412], ["Ga", 0.9866, 0.011, 0.6304], ["O", 0.0287, 0.1646, 0.7611], ["Ga", 0.1675, 0.1197, 0.2663], ["O", 0.7201, 0.7024, 0.5318], ["O", 0.992, 0.511, 0.609], ["O", 0.2225, 0.5934, 0.8055], ["Ga", 0.7311, 0.6856, 0.609], ["O", 0.3166, 0.2128, 0.2254], ["O", 0.521, 0.8529, 0.2655], ["Ga", 0.5841, 0.6789, 0.4819], ["O", 0.5075, 0.4033, 0.3781], ["Y", 0.4896, 0.5844, 0.6961], ["Ga", 0.8288, 0.8797, 0.3777], ["Ga", 0.9743, 0.676, 0.6051], ["O", 0.0432, 0.9316, 0.7209], ["O", 0.0544, 0.4609, 0.3555], ["O", 0.453, 0.4294, 0.6279], ["Ga", 0.7028, 0.1911, 0.2574], ["O", 0.7997, 0.2314, 0.796], ["Y", 0.6008, 0.3644, 0.6391], ["O", 0.2708, 0.1564, 0.7706], ["O", 0.3082, 0.83, 0.3369], ["O", 0.1186, 0.3854, 0.2478], ["O", 0.0965, 0.2299, 0.4668], ["O", 0.8578, 0.0085, 0.6756], ["H", 0.3985, 0.3946, 0.2284], ["H", 0.0544, 0.22, 0.2321], ["H", 0.6062, 0.9328, 0.2515], ["H", 0.4473, 0.8651, 0.2541], ["H", 0.3446, 0.5008, 0.9035], ["H", 0.0466, 0.0459, 0.8882], ["H", 0.3325, 0.6276, 0.8935], ["H", 0.6428, 0.289, 0.8909]]}, "definitions": "The barrier for holes is the channel's valence edge less the insulator's, and that for electrons is the insulator's conduction edge less the channel's. By our own rule, the glass's valence edge passes over one filled level for every 20 anions, which in oxides usually puts it 0.2 to 0.7 eV under the highest, and with nitrogen can put it further. Its conduction edge passes over up to as many empty levels that are spread over fewer than ten atoms.", "run_times": ["r²SCAN and HSE06 on the channel in our DFT code, 2 runs (3 to 12 atoms): 24 to 45 s each on 16 vCPUs (AMD EPYC, Intel Xeon).", "melt, quench and vibrations of the glass with PET-MAD, 6 runs (120 atoms): 2,027 to 2,249 s each on 4 vCPUs (AMD EPYC).", "r²SCAN relaxation of the glass in our DFT code, 6 runs (120 atoms): 120 to 262 s each on 16 vCPUs (AMD EPYC).", "levels of the glass in our DFT code, once with HSE06 and twice with dielectric-dependent PBE0, 6 runs (120 atoms): 415 to 576 s each on 16 vCPUs (AMD EPYC, Intel Xeon).", "melt and quench of the film with PET-MAD, 16 runs (157 atoms): 1,183 to 3,235 s each on 4 vCPUs (AMD EPYC, Intel Xeon).", "relaxation of the sheet on the film with PET-MAD and D3, 16 runs (193 atoms): 450 to 908 s each on 4 vCPUs (AMD EPYC).", "r²SCAN+rVV10 relaxation of the stack in our DFT code, 16 runs (193 atoms): 82 to 272 s each on 16 vCPUs (AMD EPYC, Intel Xeon)."]}